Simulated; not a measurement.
{"subject": "CdTe with Li on 3.12% of the Cd sites (4.5×10²⁰ cm⁻³)", "series": ["Dopants on 3.12% of the Cd sites of CdTe (4.5×10²⁰ cm⁻³)", "Li on Cd in CdTe"], "host": {"name": "CdTe", "space_group": "F-43m", "conventional_vectors_ang": {"a": [6.517, 0.0, 0.0], "b": [0.0, 6.517, 0.0], "c": [0.0, 0.0, 6.517]}, "about": "Its lattice was relaxed beforehand in our DFT code, with r²SCAN+rVV10.", "conduction_edge_at": "Γ", "valence_edge_at": "Γ"}, "cell": {"about": "One neutral dopant in a periodic cell with the undoped lattice, so the dopants form an ordered array, all of them substitutional, with no pairs, clusters or compensating defects. It doesn't show whether so much can be dissolved, or how much of it would be active in a real sample. In particular, one neutral dopant can't form a negative DX centre by taking another's electron.", "formula": "Cd31Te32Li", "nearest_dopants_apart_ang": 13.0, "vectors_ang": [[13.034, 0.0, 0.0], [0.0, 13.034, 0.0], [0.0, 0.0, 13.034]]}, "structure": {"method": "r²SCAN in VASP 6.6.1 (our patched build), on a k-mesh of 3×3×3, through Γ, with our own optimiser. PBEsol first relaxed 6 starts with no symmetry in a cell of 64 atoms: the dopant on its site, with its neighbours moved out or in, with a bond broken in either of two ways, and shaken. r²SCAN then relaxed the lowest few there, each with the symmetry that it nearly had, and the best once more with no symmetry and a bond stretched. A form with less symmetry is taken only if it's lower by about 0.03 eV. In r²SCAN, a dopant whose valence differs from the replaced atom's began with a moment, and unless one is given lost it, or was lower without it. A hybrid's own relaxation, which wasn't run, might trap a carrier that this leaves free.", "site": "Cd site, beside 4 Te", "point_group": "-43m", "keeps_the_site's_symmetry": true, "dopant's_move_ang": 0.0, "bonds_ang": ["Te 2.731", "Te 2.731", "Te 2.731", "Te 2.731"], "the_replaced_atom's_bonds_ang": ["Te 2.822", "Te 2.822", "Te 2.822", "Te 2.822"], "atoms_near_the_dopant_ang": ["Li 0.000 0.000 0.000", "Te 1.577 1.577 1.577", "Te 1.577 -1.577 -1.577", "Te -1.577 1.577 -1.577", "Te -1.577 -1.577 1.577"]}, "lattice_strain": {"method": "r²SCAN in VASP 6.6.1 (our patched build): the doped cell's stress, less the undoped cell's and corrected for the plane waves' cutoff and the forces left on its atoms, over the host's stiffness. This is the strain that would free the cell, to first order, averaged over the dopant's orientations. It includes the free carriers' own effect. The bands below are at the undoped lattice, and the gap's further change is the undoped host's under this strain, in r²SCAN.", "known_error": "Against measured lattices, for 17 dopants in Si, Ge, diamond, GaAs, GaSb and two oxides, the median error in the strain over the dopants' density was 0.25 Å³, or 9%, with every sign right, which passed our check. In those oxides, Nb's in SrTiO₃ was 1% too large, and Sn's in In₂O₃ 37% too small. It has no layered host.", "mean_linear_strain_percent": -0.186, "linear_strain_over_the_dopants'_density_ang3": -4.13, "gap's_further_change_eV": 0.018}, "bands": {"method": "Each method is a self-consistent run in VASP 6.6.1 (our patched build) on the structure above, with a Gaussian smearing of 0.08 eV and no spin–orbit coupling. Our own script unfolds its orbitals by projecting them on the host's Bloch states. A doped cell's band edge is where most of the weight of the host's edge state has gone, so the dopant's own states may lie in the gap beyond it. Where the dopant splits degenerate states, an edge or valley is the mean of those that fold onto one k-point of the cell. Changes are from the same cell with no dopant, and an edge's own shift is against the mean potential at the cores of the host's atoms beyond the dopant's neighbours. A share on an atom is that of the weight within all the atoms' spheres. Carriers count as free where over half of their orbital (or 35%, if that gives a whole number of them) lies on the host's few states nearest the edge, or nearly all on its nearest dozen, and the edge itself holds some. Two filled orbitals that share one such state evenly count as one. The plane waves reach 330 eV, with the PAW files Cd_GW, Li_GW and Te_GW. The undoped host's Fermi surface for that many carriers comes from fine k-meshes of its primitive cell, in the same method, at 0 K, and gives the rigid bands' values. The unfolded band's shift and slope at 4 pairs of k-points then give the values with the dopant, and those with the same carriers in a uniform background in its place. Those points lie away from the array's Bragg planes, on HSE06's surface for the nearest of 0.5, 1, 2 or 3 carriers in the cell. An ordered array also slows an orbital just by mixing in the host's states that it folds nearby, as a random alloy wouldn't. So the slope is divided by that which the same mixture of up to 14 of the nearest would have in the rigid bands. The Fermi level and the edges keep the array's repulsion between those states, except among nearly level ones, whose mean is taken. The optical mass is ne²/ε₀ωp², with ωp unscreened, so a measured plasma edge lies lower by about √ε∞. It has no enhancement by phonons. None of these functionals has the carriers' dynamical screening, which narrows a real doped crystal's gap, and only the hybrid has part of their exchange. The absorption edge is the lowest vertical transition that the carriers don't block, whether or not it's allowed, with no excitons or band tails. The band that holds no carriers is taken to shift as its edge does. The array folds host states near the valence edge onto each other, and the dopant's self-consistent potential mixes them. The scattering potential is the root-mean-square matrix element between those that first become nearly level, about 0.18 eV from the edge and 0.48 Å⁻¹ apart, times the cell's volume. Where a second band is nearly level at the same wavevector, the mean includes the element with it too, which may be zero by symmetry. In the Born approximation the rate of scattering between them goes as its square. It isn't a mobility, and says nothing of scattering between other states. It's left out where the dopant mixes them strongly with further levels.", "known_error": "The masses missed our check against measured plasma energies: for 10 pairs of host and dopant, HSE06's median error was 32%, and the meta-GGAs' 19 to 34%. In HSE06, Mo in In₂O₃ got no mass, and counts as a miss. P in Ge was within 1%, Sn in In₂O₃ about 10% too light, C in GaAs 45% too heavy, and Nb in SrTiO₃ 65% too light. Two labs' masses for Al in ZnO themselves differ by a factor of 1.8. The rise of the absorption edge, or of the Fermi level over the valence edge, missed our check: for 10 donors in oxides and GaN, HSE06's was always above the measured one, by a median of 0.24 eV, or 82%, and the meta-GGAs' by 0.23 to 0.29 eV. It had the right order in 39 of the 41 pairs of one lab's samples that differ by over 0.05 eV. The gap's narrowing by carriers missed our check: for Si in β-Ga₂O₃ and Zn in GaAs, HSE06 gave only about 12% of that inferred from measurements, and the meta-GGAs about 5%. In our tests on F in ZnO and Al in Si, a cutoff of 620 eV with finer grids moved the meta-GGAs' change of gap, Fermi level and mass by at most 1%. For Al in 54 atoms of Si, a finer k-mesh moved HSE06's by 3%, 1% and under 1%. The array's shape matters. For 147 dopants in two shapes of cell, scaled to one concentration, r²SCAN's change of gap differed by a median of 0.012 eV (28% of it), and for one in ten by over 0.04 eV, or more than its own size. Between two shapes of cell, for 120 donors and acceptors in r²SCAN, the dopant's effect on the Fermi level differed by a median of 0.006 eV (2% of its depth), and for one in ten by over 0.04 eV (9%). Its effect on the mass differed by under 4% of the mass for nine in ten. ", "HSE06, a screened hybrid": {"k_mesh": "2×2×2, shifted off Γ", "spin": "It was run without spin.", "outcome": "Each dopant gives 1 free hole to the host's valence band, or 4.5×10²⁰ cm⁻³.", "undoped_gap_eV": 1.543, "gap_change_eV": 0.048, "conduction_edge": {"shift_eV": 0.09, "weight_kept_percent": 98, "on_the_dopant_percent": 0.3}, "valence_edge": {"shift_eV": 0.043, "weight_kept_percent": 99, "on_the_dopant_percent": 0.2}, "free_holes": {"with_the_dopant": {"fermi_level_below_the_valence_edge_eV": 0.129, "fermi_level_below_the_conduction_edge_eV": 1.72, "absorption_edge's_rise_eV": 0.286, "optical_mass_in_electron_masses": 0.597, "unscreened_plasma_energy_eV": 1.02}, "undoped_in_a_uniform_background": {"gap_change_eV": 0.0, "fermi_level_below_the_valence_edge_eV": 0.133, "absorption_edge's_rise_eV": 0.243, "optical_mass_in_electron_masses": 0.582, "unscreened_plasma_energy_eV": 1.03}, "undoped_with_rigid_bands": {"fermi_level_below_the_valence_edge_eV": 0.131, "absorption_edge's_rise_eV": 0.241, "optical_mass_in_electron_masses": 0.584, "unscreened_plasma_energy_eV": 1.03, "states_at_the_fermi_level_per_eV_cm3": 5.2e+21}}, "band_at_the_fermi_surface": {"slope_over_the_undoped_band's": 0.98, "at_each_pair_of_k_points": [0.99, 0.98, 0.98, 0.98], "with_only_the_seven_nearest_put_down_to_the_array": 0.98, "with_the_array's_own_slowing": 0.97, "weight_kept_percent": 98, "on_the_dopant_percent": 0.2, "on_the_replaced_atom_when_undoped_percent": 0.5}, "scattering_potential_for_holes_eV_ang3": 19.0}, "r²SCAN, a meta-GGA": {"k_mesh": "6×6×6, shifted off Γ", "spin": "It was run without spin.", "outcome": "Each dopant gives 1 free hole to the host's valence band, or 4.5×10²⁰ cm⁻³.", "undoped_gap_eV": 1.208, "gap_change_eV": 0.064, "conduction_edge": {"shift_eV": 0.091, "weight_kept_percent": 97, "on_the_dopant_percent": 0.3}, "valence_edge": {"shift_eV": 0.027, "weight_kept_percent": 99, "on_the_dopant_percent": 0.2}, "free_holes": {"with_the_dopant": {"fermi_level_below_the_valence_edge_eV": 0.121, "fermi_level_below_the_conduction_edge_eV": 1.394, "absorption_edge's_rise_eV": 0.293, "optical_mass_in_electron_masses": 0.624, "unscreened_plasma_energy_eV": 0.999}, "undoped_in_a_uniform_background": {"gap_change_eV": 0.014, "fermi_level_below_the_valence_edge_eV": 0.126, "absorption_edge's_rise_eV": 0.247, "optical_mass_in_electron_masses": 0.607, "unscreened_plasma_energy_eV": 1.01}, "undoped_with_rigid_bands": {"fermi_level_below_the_valence_edge_eV": 0.126, "absorption_edge's_rise_eV": 0.234, "optical_mass_in_electron_masses": 0.604, "unscreened_plasma_energy_eV": 1.02, "states_at_the_fermi_level_per_eV_cm3": 5.4e+21}, "rigid_bands'_change_with_spin_orbit_coupling": {"fermi_level's_depth_eV": 0.107, "optical_mass_percent": 9}}, "band_at_the_fermi_surface": {"slope_over_the_undoped_band's": 0.97, "at_each_pair_of_k_points": [0.97, 0.97, 0.97, 0.97], "with_only_the_seven_nearest_put_down_to_the_array": 0.97, "with_the_array's_own_slowing": 0.96, "weight_kept_percent": 98, "on_the_dopant_percent": 0.2, "on_the_replaced_atom_when_undoped_percent": 0.5}, "scattering_potential_for_holes_eV_ang3": 20.0}, "TASK, a meta-GGA made for band gaps": {"k_mesh": "6×6×6, shifted off Γ", "spin": "It was run without spin.", "outcome": "Each dopant gives 1 free hole to the host's valence band, or 4.5×10²⁰ cm⁻³.", "undoped_gap_eV": 1.981, "gap_change_eV": 0.066, "conduction_edge": {"shift_eV": 0.095, "weight_kept_percent": 97, "on_the_dopant_percent": 0.2}, "valence_edge": {"shift_eV": 0.029, "weight_kept_percent": 99, "on_the_dopant_percent": 0.2}, "free_holes": {"with_the_dopant": {"fermi_level_below_the_valence_edge_eV": 0.122, "fermi_level_below_the_conduction_edge_eV": 2.169, "absorption_edge's_rise_eV": 0.287, "optical_mass_in_electron_masses": 0.632, "unscreened_plasma_energy_eV": 0.992}, "undoped_in_a_uniform_background": {"gap_change_eV": 0.016, "fermi_level_below_the_valence_edge_eV": 0.127, "absorption_edge's_rise_eV": 0.242, "optical_mass_in_electron_masses": 0.613, "unscreened_plasma_energy_eV": 1.01}, "undoped_with_rigid_bands": {"fermi_level_below_the_valence_edge_eV": 0.127, "absorption_edge's_rise_eV": 0.226, "optical_mass_in_electron_masses": 0.61, "unscreened_plasma_energy_eV": 1.01, "states_at_the_fermi_level_per_eV_cm3": 5.4e+21}}, "band_at_the_fermi_surface": {"slope_over_the_undoped_band's": 0.97, "at_each_pair_of_k_points": [0.97, 0.96, 0.96, 0.96], "with_only_the_seven_nearest_put_down_to_the_array": 0.96, "with_the_array's_own_slowing": 0.96, "weight_kept_percent": 98, "on_the_dopant_percent": 0.2, "on_the_replaced_atom_when_undoped_percent": 0.5}, "scattering_potential_for_holes_eV_ang3": 20.0}, "LAK, a meta-GGA made for gaps and bonding": {"k_mesh": "6×6×6, shifted off Γ", "spin": "It was run without spin.", "outcome": "Each dopant gives 1 free hole to the host's valence band, or 4.5×10²⁰ cm⁻³.", "undoped_gap_eV": 1.41, "gap_change_eV": 0.057, "conduction_edge": {"shift_eV": 0.086, "weight_kept_percent": 98, "on_the_dopant_percent": 0.3}, "valence_edge": {"shift_eV": 0.03, "weight_kept_percent": 99, "on_the_dopant_percent": 0.2}, "free_holes": {"with_the_dopant": {"fermi_level_below_the_valence_edge_eV": 0.121, "fermi_level_below_the_conduction_edge_eV": 1.588, "absorption_edge's_rise_eV": 0.283, "optical_mass_in_electron_masses": 0.629, "unscreened_plasma_energy_eV": 0.995}, "undoped_in_a_uniform_background": {"gap_change_eV": 0.007, "fermi_level_below_the_valence_edge_eV": 0.125, "absorption_edge's_rise_eV": 0.238, "optical_mass_in_electron_masses": 0.612, "unscreened_plasma_energy_eV": 1.01}, "undoped_with_rigid_bands": {"fermi_level_below_the_valence_edge_eV": 0.126, "absorption_edge's_rise_eV": 0.231, "optical_mass_in_electron_masses": 0.61, "unscreened_plasma_energy_eV": 1.01, "states_at_the_fermi_level_per_eV_cm3": 5.5e+21}}, "band_at_the_fermi_surface": {"slope_over_the_undoped_band's": 0.97, "at_each_pair_of_k_points": [0.97, 0.97, 0.97, 0.97], "with_only_the_seven_nearest_put_down_to_the_array": 0.97, "with_the_array's_own_slowing": 0.96, "weight_kept_percent": 98, "on_the_dopant_percent": 0.2, "on_the_replaced_atom_when_undoped_percent": 0.5}, "scattering_potential_for_holes_eV_ang3": 18.0}, "agreement": "The methods agree on the number of free carriers. At the undoped lattice the gap widens in HSE06, r²SCAN, TASK and LAK. Against the rigid bands', the optical mass changes by no more than 8% in HSE06, r²SCAN, TASK and LAK."}, "run_times": ["PBEsol relaxation of a doped cell in VASP, 6 runs (64 atoms): 443 to 1,404 s each on 8 vCPUs (AMD EPYC, Intel Xeon).", "r²SCAN relaxation of a doped cell in VASP, 2 runs (64 atoms): 514 to 3,044 s each on 32 vCPUs (AMD EPYC).", "r²SCAN bands of the doped cell in VASP (64 atoms): 1,270 s on 32 vCPUs (AMD EPYC).", "r²SCAN stress of the doped cell in VASP (64 atoms): 1,161 s on 32 vCPUs (AMD EPYC).", "r²SCAN stress of the undoped cell in VASP (64 atoms): 1,179 s on 32 vCPUs (AMD EPYC).", "r²SCAN bands of the undoped cell in VASP (64 atoms): 1,021 s on 32 vCPUs (AMD EPYC).", "r²SCAN bands of the undoped cell with carriers in a uniform background in VASP (64 atoms): 1,431 s on 32 vCPUs (Intel Xeon).", "TASK bands of the doped cell in VASP (64 atoms): 1,073 s on 32 vCPUs (AMD EPYC).", "TASK bands of the undoped cell in VASP (64 atoms): 890 s on 32 vCPUs (AMD EPYC).", "TASK bands of the undoped cell with carriers in a uniform background in VASP (64 atoms): 1,110 s on 32 vCPUs (AMD EPYC).", "LAK bands of the doped cell in VASP (64 atoms): 1,381 s on 32 vCPUs (AMD EPYC).", "LAK bands of the undoped cell in VASP (64 atoms): 1,270 s on 32 vCPUs (AMD EPYC).", "LAK bands of the undoped cell with carriers in a uniform background in VASP (64 atoms): 997 s on 32 vCPUs (Intel Xeon).", "HSE06 bands of the doped cell in VASP (64 atoms): 7,011 s on 32 vCPUs (Intel Xeon).", "HSE06 bands of the undoped cell in VASP (64 atoms): 6,530 s on 32 vCPUs (Intel Xeon).", "HSE06 bands of the undoped cell with carriers in a uniform background in VASP (64 atoms): 6,191 s on 32 vCPUs (Intel Xeon)."]}